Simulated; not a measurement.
{"property": "capture of carriers at a defect's level", "host": "4H-SiC", "formula": "SiC", "space_group": "P6_3mc", "defect": "P on a site of Si next to an interstitial F", "symbol": "P_Si–F_i", "level": "(+2/+1)", "lies_on": "the hexagonal site of Si", "method": "Every value is calculated by DFT, and not measured, in our plane-wave PAW DFT code. Each is under its method's name: the screened hybrid HSE06; DD-r²SCAN, which is r²SCAN with a share of 1/ε∞ = 0.151 of unscreened exact exchange; the middle-range hybrid HISS; or plain r²SCAN, whose gap is too narrow. The cell has 160 sites, on r²SCAN's lattice, with a shifted 2×2×2 k-mesh and smooth cutoffs centred on 510 eV (HSE06 and HISS) and 570 eV (DD-r²SCAN and r²SCAN). Each charge's start came from a search of many sites, shapes and spins in r²SCAN and HSE06, on an earlier build. HSE06 relaxed those starts. To find two states that a downhill path joins, one charge's structure is then given the other charge and relaxed. Each method relaxed both states at those spins, and followed each along the line through the minima, with closed shells kept unpolarised. Lower electronic states were searched for at both minima's structures, and not at the other points. The points take a looser SCF tolerance than the default, which moved a test's energy by under 0.2 meV. Where the carrier leaves its orbital on the defect, the difference of the two curves is extended as a straight line. Levels have Kumagai and Oba's correction (Phys. Rev. B 89, 195205), and count from that method's own band edges. The ions beyond the cell are added, as a second vibration that a point charge displaces, to the relaxation energies, Huang–Rhys factors, light, barriers and cross-sections. Cross-sections follow Alkauskas, Yan and Van de Walle (Phys. Rev. B 90, 075202), on each method's anharmonic curves. All take HSE06's electron–phonon coupling with the bands within 26 meV of the edge, uncorrected for the cell's charge, and a point charge's Sommerfeld factor at HSE06's harmonic mean mass. That analysis is by our own code. There is no spin–orbit coupling, dispersion term, vibrational entropy or narrowing of the gap by vibrations.", "lab_check": {"result": "This kind missed most of the marks that were set before it was compared with measurements. Only its levels passed. The figures are HSE06's, mostly for Si, Ge and GaN, and no gate oxide or silicon nitride was checked.", "levels": "Passed in HSE06 and DD-r²SCAN, and missed in the other two. 55 of 57 were found, and missed by 0.13 eV on average (10% of the gap), and by up to 0.67. DD-r²SCAN's missed by 0.13, HISS's by 0.18 and r²SCAN's by 0.28. Differences within a host missed by 0.14 eV, which is 90% of their mean size, though those over 0.2 eV had the right sign in 93% of pairs. The only three in oxides (Ga₂O₃ and ZnO) were all about 0.4 eV too shallow (34 to 71% of their depth). HSE06's gaps of GaN and AlN are 8% too narrow, and the other hybrids' 5 to 16% too wide. Oxides' gaps may be further off.", "relaxation_energies": "Missed. 20 were too large by 0.17 eV on average (53% of the measured mean), as an offset and not a factor, and the other hybrids' were larger still. In GaN about 0.07 eV of that comes from how the measured ones are defined. Changes within a host were good to 28%, and those over 0.1 eV had the right sign in 96% of pairs. Ten phonon energies were 37% too low, largely as they leave out the ions beyond the cell.", "light": "Missed. All 16 energies were too low, by 0.45 eV on average (17%; DD-r²SCAN's missed by 12% and HISS's by 11%) and by up to 1.3 in ZnO, though changes over 0.2 eV within a host all had the right sign. Ten widths in GaN were within 11% on average, but their order was unreliable.", "cross_sections": "Missed badly. 30 of 44 got a value. The 16 that release under three times their relaxation energy were off by a median factor of 10, and by up to 10⁵. The other 14 were off by a median factor of about 6,000, and by up to 10¹⁰ or more, nearly all too low, as were all 7 at attractive centres.", "barriers": "Missed. The cross-sections' own had a value for only 11, which missed by 0.02 eV on average, or as much as their size. Of the 16 classical barriers on the curves, 8 were under 0.1 eV, and the rest were 0.12 to 2.3 eV. So a high barrier or a small cross-section here doesn't show that the real capture is slow."}, "known_error": "A random sample, of 69 levels of 25 defects, was repeated in HSE06 in a cell about twice as large, at one k-point. In gaps over 2 eV the levels moved by 0.3% of the gap on average, the relaxation energies by 1.5% of their mean and the barriers by 5% of theirs. In narrower gaps those were 1.3%, 7% and 27%, the last mostly in a few cases. Cross-sections typically moved under twofold, but at worst by over 10⁵ (in Ge). By the later, fuller set of those repeats, about one in nine distances between the minima, and one in seven Huang–Rhys factors, moved by 10% or more. Searching 26 crossings in all coordinates changed their barriers by about 20% of their mean, and lowered 5 by over 0.1 eV. In a small cell, VASP's HSE06 repeated 172 sums of the two relaxation energies to 0.3% of their mean in the wider gaps, and to 0.5% in the narrower. In one more it ended in another electronic state, and was 55% higher. A barrier that rests on an extended curve is rough. Searching 61 defects again, with three times the random moves, found a lower state at 7 of their 183 stable charges (4%).", "definitions": "Q is the mass-weighted distance along the straight line from the higher charge's minimum (x = 0) to the lower's (x = 1). A charge's relaxation energy is its energy at the other's structure above its own minimum. Its phonon energy is from the cell's curvature along Q about that minimum, and its Huang–Rhys factor counts the phonons in its relaxation. A barrier on the curves is the least classical energy at which the two states meet, with the carrier at its band's edge. Tunnelling or a crossing off the line can make a real activation energy far lower, and a repulsive centre's field adds to it. Marcus's is (released − λ)²/4λ, for the mean relaxation energy λ, where the two are within twofold. A capture is inverted if it releases more than the final charge's relaxation energy. Light's energies are vertical ones, between the level and that band's edge. They're given where they lie in the gap and both charges keep the carrier on the defect, and don't show that it glows. A width is at half height, for a Gaussian. It takes one vibration along the line for all those in the cell, and so is narrower than they would give wherever soft and stiff ones both take part. A cross-section is for direct capture by many phonons alone, into one final structure, and is the coefficient over √(3kT/m), with the density-of-states mass. It leaves out capture through excited or hydrogen-like states, other vibrations, Auger capture and light, so a real one can be far larger. The carrier is taken to be in its band, though many oxides trap holes by themselves. A host's atom between the sites, with an empty site beside it, has sometimes just swung aside by about 1 Å, with its bonds whole. A small v is a vacancy.", "notes_with_values_in_HSE06_unless_they_name_another_method": ["Some of these results are doubtful; see the notes after them."], "band_gap_eV": {"HSE06": 3.14, "DD-r²SCAN": 3.5, "HISS": 3.68, "r²SCAN": 2.61}, "level_above_valence_band_eV": {"HSE06": 1.48, "DD-r²SCAN": 1.46, "HISS": 1.76, "r²SCAN": 0.92}, "distance_between_the_minima_u½Å": {"HSE06": 2.99, "DD-r²SCAN": 3.12, "HISS": 3.23, "r²SCAN": 3.01}, "longest_move_of_an_atom_Å": {"HSE06": 0.56, "DD-r²SCAN": 0.6, "HISS": 0.64, "r²SCAN": 0.57}, "part_of_each_relaxation_energy_from_ions_beyond_the_cell_eV": 0.09, "states": [{"charge": 2, "net_spin_μB": 0, "structure_in_HSE06": "One F lies 0.98 Å from a 4-fold site of C, with 1 C at 1.44 Å and 1 Si at 1.71 Å. One P lies on a 4-fold site of Si, with 4 C at 1.79 to 1.82 Å. Those two atoms are 2.49 Å apart. Of the host's other atoms, these have drawn apart: C–Si from 1.89 to 3.08 Å.", "relaxation_energy_eV": {"HSE06": 1.47, "DD-r²SCAN": 1.47, "HISS": 1.74, "r²SCAN": 1.24}, "phonon_energy_meV": {"HSE06": 50, "DD-r²SCAN": 47, "HISS": 49, "r²SCAN": 45}, "Huang_Rhys_factor": {"HSE06": 28.0, "DD-r²SCAN": 30.0, "HISS": 34.0, "r²SCAN": 26.0}}, {"charge": 1, "net_spin_μB": 1, "structure_in_HSE06": "One F lies between the sites, with 2 Si at 1.61 to 2.03 Å and 1 C at 1.97 Å. One P lies on a 4-fold site of Si, with 4 C at 1.73 to 1.83 Å. Those two atoms are 2.92 Å apart. Of the host's other atoms, these have drawn apart: C–Si from 1.89 to 3.20 Å.", "relaxation_is_a_rough_one_from_an_extended_curve_in": "HSE06, DD-r²SCAN, HISS and r²SCAN", "relaxation_energy_eV": {"HSE06": 1.85, "DD-r²SCAN": 1.96, "HISS": 2.16, "r²SCAN": 1.74}, "phonon_energy_meV": {"HSE06": 44, "DD-r²SCAN": 44, "HISS": 44, "r²SCAN": 43}, "Huang_Rhys_factor": {"HSE06": 41.0, "DD-r²SCAN": 43.0, "HISS": 48.0, "r²SCAN": 39.0}}], "electron_capture": {"reaction": "P_Si–F_i(+2) + e⁻ → P_Si–F_i(+1)", "centre": "attractive", "energy_released_eV": {"HSE06": 1.66, "DD-r²SCAN": 2.04, "HISS": 1.92, "r²SCAN": 1.68}, "barrier_rests_on_an_extended_curve_in": "HSE06, DD-r²SCAN, HISS and r²SCAN", "barrier_on_the_curves_eV": {"HSE06": 0.01, "DD-r²SCAN": 0.0, "HISS": 0.01, "r²SCAN": 0.0}, "Marcus's_barrier_eV": {"HSE06": 0.0, "DD-r²SCAN": 0.02, "HISS": 0.0, "r²SCAN": 0.01}, "absorbed_light_that_frees_the_carrier_eV": {"HSE06": 3.14, "HISS": 3.66}, "doubts_on_the_cross_section": "A value over 1.2e-13 cm² passes what s-wave scattering allows at 300 K, so it only shows that the capture is very fast.", "direct_multiphonon_cross_section_at_300_K_cm²": {"HSE06": 1.4e-13, "DD-r²SCAN": 1.8e-13, "HISS": 1.3e-13, "r²SCAN": 1.7e-13}, "its_range_among_the_hybrids_in_decades": 0.1, "in_HSE06": {"coupling_eV_per_u½Å": 0.031, "coupling_taken_at": "P_Si–F_i(+1)", "Sommerfeld_factor_at_300_K": 19.0, "coefficient_at_300_K_cm³_per_s": 2.7e-06, "cross_section_cm²": {"150 K": 3e-13, "450 K": 8.2e-14}, "its_activation_energy_near_300_K_eV": -0.03}}, "hole_capture": {"reaction": "P_Si–F_i(+1) + h⁺ → P_Si–F_i(+2)", "centre": "repulsive", "energy_released_eV": {"HSE06": 1.48, "DD-r²SCAN": 1.46, "HISS": 1.76, "r²SCAN": 0.92}, "barrier_on_the_curves_eV": {"HSE06": 0.0, "DD-r²SCAN": 0.0, "HISS": 0.0, "r²SCAN": 0.05}, "Marcus's_barrier_eV": {"HSE06": 0.01, "DD-r²SCAN": 0.01, "HISS": 0.0, "r²SCAN": 0.05}, "no_cross_section": "No usable electron–phonon coupling was obtained."}, "agreement_between_methods": {"the_level_lies": {"in the gap's lower half": "HSE06, DD-r²SCAN, HISS and r²SCAN"}, "the_lower_barrier_on_the_curves_is": {"neither, within 0.05 eV or both too high": "HSE06, DD-r²SCAN, HISS and r²SCAN"}, "the_electron's_capture_is": {"not inverted": "HSE06, HISS and r²SCAN", "inverted": "DD-r²SCAN"}, "the_hole's_capture_is": {"inverted": "HSE06 and HISS", "not inverted": "DD-r²SCAN and r²SCAN"}, "range_of_λ_among_the_hybrids_as_percent_of_its_mean": 16}, "atoms_in_HSE06": {"orbital_that_takes_the_carrier": "By Löwdin's projections at x = 0.4 and one k-point, which can make like atoms differ, it has 47% on C1 (mostly p) and 11% on F1 (mostly p), and 5% on the half of the atoms that is furthest from the defect.", "bonds_and_near_distances_that_change_most_Å_from_+2_to_+1": ["C1–F1 1.436 → 1.970", "Si2–F1 2.368 → 2.027", "Si1–F1 1.714 → 1.613", "C1–P1 1.814 → 1.730", "C1–Si3 1.906 → 1.838", "Si4–C7 1.861 → 1.898"], "columns": "atom | place at x = 0, in Å from the defect's middle | move to x = 1, in Å | moments at x = 0 and 1, in μB | Bader charges likewise", "nearest_atoms": ["F1 | 0.70 0.60 -0.84 | 0.21 0.52 -0.08 | 0.00 0.08 | -0.82 -0.93", "P1 | -0.70 -0.60 0.84 | 0.01 -0.01 -0.02 | 0.00 0.06 | 2.58 2.59", "C1 | 0.85 0.30 0.56 | -0.01 -0.10 0.27 | 0.00 0.47 | -1.40 -2.09", "Si1 | 0.90 0.34 -2.52 | 0.01 0.07 0.15 | 0.00 0.01 | 2.96 2.98", "C2 | -0.66 -0.57 2.63 | -0.05 -0.03 0.01 | 0.00 0.06 | -2.62 -2.57", "C3 | -0.63 -2.25 0.11 | -0.02 -0.02 0.00 | 0.00 0.00 | -2.58 -2.61", "C4 | -2.09 0.30 0.10 | -0.01 -0.01 -0.01 | 0.00 0.01 | -2.55 -2.57", "C5 | -0.70 1.26 -2.60 | -0.03 -0.01 -0.01 | 0.00 0.00 | -2.86 -2.87", "Si2 | 0.90 2.20 0.89 | -0.01 -0.09 -0.04 | 0.00 0.02 | 2.87 2.90", "Si3 | 2.51 -0.61 0.81 | -0.02 -0.01 0.01 | 0.00 0.04 | 2.87 2.87", "Si4 | 0.92 0.35 3.29 | -0.01 -0.01 -0.06 | 0.00 0.04 | 2.85 2.82", "C6 | 2.46 -0.56 2.67 | 0.04 -0.02 0.03 | 0.00 0.04 | -2.85 -2.84", "C7 | 0.90 0.33 5.15 | 0.00 -0.01 -0.02 | 0.00 0.01 | -2.86 -2.85"]}, "curves_in_HSE06": {"columns": "x | Q in u½Å | the cell's energy in eV above its own minimum, of P_Si–F_i(+2) | of P_Si–F_i(+1). Brackets mark a point that the curve leaves out, as one charge's electrons are changing their state there or before it, and a dash one that wasn't obtained.", "points": ["-0.91 | -2.72 | 2.514 | –", "-0.66 | -1.96 | 1.380 | (2.735)", "-0.44 | -1.31 | 0.611 | (1.960)", "-0.25 | -0.74 | 0.185 | (1.518)", "0.00 | 0.00 | 0.000 | (1.263)", "0.20 | 0.60 | 0.098 | (1.072)", "0.40 | 1.20 | 0.343 | 0.699", "0.60 | 1.79 | 0.668 | 0.325", "0.80 | 2.39 | 1.022 | 0.082", "1.00 | 2.99 | 1.385 | 0.000", "1.26 | 3.77 | 1.896 | 0.140", "1.54 | 4.61 | 2.575 | 0.606", "1.82 | 5.43 | 3.491 | 1.413", "2.10 | 6.26 | 4.757 | 2.616"]}, "host_crystal": {"primitive_cell_Å": ["3.0779 0.0000 0.0000", "-1.5390 2.6655 0.0000", "0.0000 0.0000 10.0772"], "supercell_matrix": [[0, 4, 0], [2, -1, -1], [-5, -2, 0]], "nearest_image_Å": 12.3, "means_over_directions_in_r²SCAN": {"optical_permittivity": 6.64, "static_permittivity": 10.0, "mean_longitudinal_optical_phonon_meV": 121}, "masses_of_one_band_and_valley_in_HSE06": {"electron": {"density_of_states": 0.35, "harmonic_mean": 0.34}, "hole": {"density_of_states": 1.6, "harmonic_mean": 0.68}}}, "notes_on_the_results": {"notes_with_values_in_HSE06_unless_they_name_another_method": ["This P_Si–F_i(+1) lies 0.06 eV above the lowest that was found at that charge, which lies on the quasi-cubic site of Si. The level between the two charges' lowest states, which needs a change of site, is at 1.42 eV from the valence band's edge.", "P_Si–F_i(+1) is never the lowest charge (a negative U), by at least 0.86 eV: +2 and 0 are equal at 0.56 eV from the valence band's edge, though their lowest states and its own aren't all on one kind of site.", "In the search for starts this pair at +2 lay above its separated parts at every Fermi level, so there it isn't bound, and would last only while they can't move.", "In HSE06 and HISS the carrier changes its orbital on the defect between the minima. The curves keep to one orbital, so barriers beyond that change are less sure.", "In DD-r²SCAN and r²SCAN the curves leave out one or more points at or between the minima, from where the energy or slope breaks from their trend, so barriers beyond that are less sure.", "In DD-r²SCAN and HISS an atom moves by over 0.6 Å, so one straight vibration describes the change only roughly."]}, "run_times": ["HSE06 relaxation and search for lower electronic states in our DFT code, 4 runs (161 atoms): 24 to 42 s each on one H100.", "HSE06 in our DFT code: both charges' relaxations, the points of both curves, and the searches for lower electronic states (161 atoms): 228 s on one H100.", "HSE06 relaxation of the perfect supercell, and band edges in the primitive cell, in our DFT code (160 atoms): 17 s on one H200.", "HSE06 electron–phonon couplings with the band edges in our DFT code (161 atoms): 160 s on one H100.", "DD-r²SCAN in our DFT code: both charges' relaxations, the points of both curves, and the searches for lower electronic states (161 atoms): 366 s on one H100.", "DD-r²SCAN relaxation of the perfect supercell, and band edges in the primitive cell, in our DFT code (160 atoms): 17 s on one H200.", "HISS in our DFT code: both charges' relaxations, the points of both curves, and the searches for lower electronic states (161 atoms): 347 s on one H100.", "HISS relaxation of the perfect supercell, and band edges in the primitive cell, in our DFT code (160 atoms): 24 s on one H200.", "r²SCAN in our DFT code: both charges' relaxations, the points of both curves, and the searches for lower electronic states (161 atoms): 1,731 s on 32 vCPUs (AMD EPYC 9755).", "r²SCAN relaxation of the perfect supercell, and band edges in the primitive cell, in our DFT code (160 atoms): 28 s on 32 vCPUs (AMD EPYC)."]}